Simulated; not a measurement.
{"formula": "RbErTe4", "space_group": "P4/nbm", "property": "effective masses", "method": {"name": "r²SCAN+rVV10 without spin–orbit coupling or phonons, as the bare bands' conductivity masses, averaged over each edge's carriers at 300 K", "program": "Our DFT code and BoltzTraP2 26.3.1"}, "notes": ["A carrier's mass is the harmonic mean over directions.", "The distance to the next band is the least at one k-point, among the states within 0.1 eV of the edge.", "Spin–orbit coupling on its heavy atoms can change the masses markedly.", "Real 4f levels, which are left out, can lie within the gap, and then take the place of a band edge.", "Coordinates of k are in the reciprocal axes of the conventional cell.", "The remaining notes are on the crystal's structure and ground state.", "Er is calculated as trivalent, with its 4f electrons held in the core, so their moment and levels are left out. Its PAW file is pslibrary's, regenerated with an added f projector that was set by agreement with VASP.", "Without spin–orbit coupling, a narrow gap in r²SCAN+rVV10 of a compound of Sb, Te, Hg or Tl can be too wide as well as too narrow.", "The ground state's values with spin–orbit coupling are our DFT code's without it, plus the changes that VASP finds in r²SCAN, since our DFT code can't add it with our PAW files that hold 4f electrons in the core."], "caution": "Some of these results are doubtful; see the notes after them.", "values": {"electron_mass_mₑ": 0.62, "electron_masses_by_direction_mₑ": {"in the ab plane": 0.43, "along c": 5.7}, "electron_density_of_states_mass_mₑ": 2.7, "effective_density_of_conduction_states_at_300_K_per_cm3": 1.1e+20, "conduction_bottom_at": "near k = (0.29, 0.29, 0)", "distance_to_the_next_conduction_band_eV": 0.0, "hole_mass_mₑ": 0.38, "hole_masses_by_direction_mₑ": {"in the ab plane": 0.26, "along c": 42}, "hole_density_of_states_mass_mₑ": 0.88, "effective_density_of_valence_states_at_300_K_per_cm3": 2.1e+19, "valence_top_at": "Γ", "distance_to_the_next_valence_band_eV": 0.77}, "structure": {"origin_choice": 2, "cell": {"a": 6.805, "c": 8.946}, "sites": [["Rb", "2a", 0.25, 0.25, 0], ["Er", "2b", 0.25, 0.25, 0.5], ["Te", "8m", 0.1043, 0.8957, 0.2986]], "relaxed_in": "r²SCAN+rVV10", "starting_structure": "a calculated one, made by putting other elements into a structure from the Materials Project or the Crystallography Open Database and relaxing it with the learned potential PET-OMat"}, "ground_state": {"method": "r²SCAN+rVV10", "program": "our DFT code", "energy_above_hull_meV_per_atom": 0, "magnetic_order_without_4f_moments": "none"}, "notes_on_the_results": {"notes": ["The gap of these bands, 0.29 eV, is well under HSE06's with spin–orbit coupling, 0.58, so a light band's mass is probably too light."], "on_the_method": {"known_error": "These bands' gap is far from HSE06's, which our tests don't cover, and a light band's mass can then be off by a factor of two or more."}}, "run_times": {"this_property": ["Our DFT code, r²SCAN+rVV10 single point with band energies, 6 runs (12 atoms, 64 k-points): from 9 s (bands at 24 k-points) to 52 s (bands at 320 k-points) on 16 vCPUs, summing to 2.3 min.", "Our DFT code, r²SCAN+rVV10 single point with band energies (12 atoms, 64 k-points, bands at 1 k-point): 27 s on 4 vCPUs (Intel Xeon).", "BoltzTraP2, band interpolation and Boltzmann transport (12 atoms, 5 bands, 629 irreducible k-points): 9 s on 4 vCPUs (Intel Xeon).", "Together these used 40 vCPU-minutes."]}}